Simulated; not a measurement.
{"formula": "AcMo(PO4)2", "space_group": "P-3", "property": "relaxed structure and formation energy", "method": {"name": "r²SCAN+U (U = 2.7 eV on Mo)", "program": "dft", "known_error": "On oxides and halides with a U in our tests, it missed measured formation enthalpies by 0.03 eV per atom and volumes by 1% on average."}, "notes": ["The values with spin–orbit coupling rest on a further run, with no atom moved and the spins started along c. All the others leave it out.", "The hull is built from a list of measured and predicted phases of these elements, in the same method. Most of those were relaxed by a learned potential and then loosely by DFT, which in a few left the potential's cell as it was.", "The energies of the metals with a U, and of O₂, F₂ and Cl₂, each have a shift that is fitted to measured formation enthalpies.", "A label such as O1 counts that element's sites, in the structure's order.", "The formation energy is relative to fcc Ac, Mo's fitted energy, black P (measured enthalpies usually start from red P or else from white P, which lies higher) and O₂'s fitted energy.", "Our list of phases has no other structure of this formula, so none was compared.", "Actinium has no stable isotope, so this crystal is radioactive.", "The gap in r²SCAN+U may be too narrow, but a U on Mo or W can also open a gap in a crystal that is really a metal.", "r²SCAN+U can choose the wrong magnetic order, or give one to a crystal that really has none."], "caution": "Some of these results are doubtful; see the notes after them.", "structure": {"cell": {"a": 4.98, "c": 7.383}, "sites": [["Ac", "1a", 0, 0, 0], ["Mo", "1b", 0, 0, 0.5], ["P", "2d", "1/3", "2/3", 0.2457], ["O", "2d", "1/3", "2/3", 0.0375], ["O", "6g", 0.0786, 0.3443, 0.3073]], "relaxed_in": "r²SCAN+U (U = 2.7 eV on Mo)", "before_relaxation": {"source": "a calculated one from the Alexandria database", "space_group": "P-3", "cell": {"a": 5.105, "c": 7.406}, "sites": [["Ac", "1a", 0, 0, 0], ["Mo", "1b", 0, 0, 0.5], ["P", "2d", "1/3", "2/3", 0.2402], ["O", "2d", "1/3", "2/3", 0.0315], ["O", "6g", 0.098, 0.3438, 0.3032]]}}, "values": {"formation_energy_eV_per_atom": -2.868, "energy_above_hull_meV_per_atom": 17, "band_gap_eV": 4.47, "gap_is_direct": false, "least_direct_gap_eV": 4.86, "density_g_per_cm3": 5.37, "volume_Å3_per_atom": 13.21, "magnetic_order": "ferromagnetic", "kind_of_order_is_decided_in_this_method": false, "net_moment_μB_per_formula_unit": 3.0, "formation_energy_with_spin_orbit_eV_per_atom": -2.865, "band_gap_with_spin_orbit_eV": 4.45, "dimensions_of_bonding": 3, "is_polar": false, "nearest_neighbours_Å": {"P–O": 1.54, "Mo–O": 2.11, "Ac–O": 2.75}, "neighbours": {"Ac": "12 O (6 at 2.75 and 6 at 2.89 Å) [distorted AcO₁₂ cuboctahedron]", "Mo": "6 O at 2.11 Å [MoO₆ octahedron, angles 79 to 101°]", "P": "4 O at 1.54 Å", "O1": "1 P at 1.54 Å and 3 Ac at 2.89 Å", "O2": "1 P at 1.54 Å, 1 Mo at 2.11 Å (P–O–Mo 140°) and 1 Ac at 2.75 Å"}, "shortest_distances_of_other_pairs_Å": {"Ac–Mo": 3.69}, "lowest_mixture_of_other_formulas": [{"formula": "AcPO4", "space_group": "P2_1/c", "share_of_atoms": 0.5, "formation_energy_eV_per_atom": -3.432, "structure_is_by_analogy": true}, {"formula": "MoPO4", "space_group": "Cmcm", "share_of_atoms": 0.5, "formation_energy_eV_per_atom": -2.339, "structure_is_by_analogy": true}], "energy_above_that_mixture_meV_per_atom": 17}, "notes_on_the_results": {"notes": ["DFT reaches this structure both by itself and after a learned potential has taken the relaxation's first steps. No distortion of lower symmetry was looked for, except any that an order of spins or orbitals brings, so the crystal may be unstable against one.", "Another state ties with parallel spins, which are shown by convention.", "The lowest orders that were compared lie within 1 meV per magnetic atom of each other, so in this method the crystal would order only below about 10 K, if at all, unless other pairs of spins couple more strongly.", "Through its 12 O, Ac shares faces with 2 Mo, and edges with 6 Ac and 6 P. Through its 6 O, Mo shares faces with 2 Ac, and corners with 6 P. Through its 4 O, P shares edges with 3 Ac, and corners with 3 Mo.", "The magnetic order is undecided, since the lowest states are too close to rank with confidence.", "The gap depends on the order: in r²SCAN+U and on the same k-points, another state, with opposed spins and no net moment, has a gap that is 0.07 eV wider.", "Occupations of the d shells' natural orbitals, out of 1 for each spin, with U = 2.7 eV on Mo: Mo, majority 0.99 × 2, 0.98, 0.27 × 2 and minority 0.23 × 2, 0.10, 0.07 × 2.", "The band gap runs from the top of the valence bands at L in the majority spin to the bottom of the conduction bands at M in the other. The least direct gap within one spin lies at a point near k = (0.35, 0.02, 0.41). Here k is in the reciprocal axes of the conventional cell."]}, "run_times": {"relaxation_and_ground_state": ["The learned potential PET-MAD, first guess at the structure, which DFT may not use (12 atoms): 21 s on 4 vCPUs (AMD EPYC).", "r²SCAN+U single point, 6 runs: from 13 s (12 atoms, 48 k-points, light settings) to 38 s (12 atoms, 75 k-points, spin-polarised) on 4 vCPUs (Intel Xeon), summing to 2.4 min.", "r²SCAN+U single point, 4 runs (spin-polarised): from 10 s (24 atoms, 24 k-points, light settings) to 75 s (24 atoms, 144 k-points) on 16 vCPUs (Intel Xeon), summing to 2.0 min.", "r²SCAN+U relaxation, 2 runs (12 atoms, spin-polarised): 17 s (75 k-points, 2 steps) and 27 s (72 k-points, 11 steps) on 16 vCPUs.", "r²SCAN+U relaxation (12 atoms, 36 k-points, spin-polarised, 8 steps): 2.4 min on 4 vCPUs (Intel Xeon).", "r²SCAN+U single point with band energies, 3 runs (12 atoms, 288 k-points, spin-polarised): from 17 s (bands at 89 k-points) to 40 s (bands at 62 k-points) on 16 vCPUs (Intel Xeon), summing to 79 s.", "r²SCAN+U single point with band energies (12 atoms, 48 k-points, bands at 16 k-points, spin-polarised): 35 s on 4 vCPUs (Intel Xeon).", "r²SCAN+U+SOC single point with band energies (12 atoms, 48 k-points, bands at 16 k-points): 40 s on 16 vCPUs (Intel Xeon).", "Together these used 98 vCPU-minutes."]}}